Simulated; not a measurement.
{"formula": "C30H30N8O6", "space_group": "P-1", "property": "orbital make-up of the electronic states", "method": {"name": "r²SCAN+rVV10, with Löwdin's projections of the states", "program": "our DFT code", "known_error": "In our tests on 61 crystals, our DFT code and VASP agreed within 0.05 eV on a centre and 1 point on a share nine times in ten, but another choice of orbitals often changes a share by 10 to 60% of itself, and typically moves a centre by 0.1 eV, or by 0.3 for an early metal's d and 0.7 for a metal's p."}, "notes": ["Our DFT code projects the states on free atoms' orbitals, made orthogonal by Löwdin's method, and our own script averages over energy, so counts and shares are approximate.", "A shell's centre is the mean energy of the middle 80% of its filled states, over all its element's atoms, and its marks are the means around their 10% and 90% points. Its count includes its share of the bonds, so a formally empty shell has one too.", "What a shell has below the lowest energy that is counted, as in the 2s bands of N, O and F, is left out, so its count can be short.", "Energies are from the valence-band top, and states are counted down to −12 eV. A shell may have gaps between its marks, so its centre is a mean and needn't be a level. Weight in a distant band can pull a mark far out, and the centre too.", "The shares of the highest filled and the lowest empty state are means over any states that are degenerate with them. Those within 0.3 eV can differ, since a flatter band nearby can outweigh that state.", "The rest of the states lies in shells that aren't named, such as most elements' outer s, or in no orbital, as between the atoms.", "The remaining notes are on the crystal's structure and ground state.", "In a crystal of molecules, the gap in r²SCAN+rVV10 was typically 35 to 45% narrower than by G₀W₀ in our tests."], "structure": {"cell": {"a": 5.892, "b": 7.071, "c": 16.706, "alpha": 91.16, "beta": 80.55, "gamma": 81.46}, "sites": [["C", "2i", -0.0154, 0.0292, 0.2518], ["C", "2i", 0.0098, 0.5751, 0.2621], ["C", "2i", 0.1001, 0.9645, 0.4656], ["C", "2i", 0.1039, 0.1468, 0.0992], ["C", "2i", 0.1783, 0.9102, 0.7973], ["C", "2i", 0.1644, 0.2221, 0.0165], ["C", "2i", 0.2022, 0.6142, 0.12], ["C", "2i", 0.2089, 0.555, 0.2022], ["C", "2i", 0.2189, 0.0223, 0.2207], ["C", "2i", 0.2223, 0.4577, 0.3595], ["C", "2i", 0.281, 0.0813, 0.1423], ["C", "2i", 0.2957, 0.8325, 0.4943], ["C", "2i", 0.4225, 0.4858, 0.225], ["C", "2i", 0.4286, 0.4351, 0.3044], ["C", "2i", 0.492, 0.2223, 0.5702], ["H", "2i", 0.0746, 0.0158, 0.6879], ["H", "2i", 0.0355, 0.8871, 0.4188], ["H", "2i", 0.1586, 0.3624, 0.7513], ["H", "2i", 0.1847, 0.742, 0.9869], ["H", "2i", 0.1693, 0.0859, 0.4362], ["H", "2i", 0.1997, 0.3996, 0.5951], ["H", "2i", 0.2206, 0.4225, 0.4225], ["H", "2i", 0.2387, 0.7001, 0.5169], ["H", "2i", 0.3617, 0.9081, 0.7748], ["H", "2i", 0.3692, 0.6209, 0.0813], ["H", "2i", 0.3533, 0.8983, 0.546], ["H", "2i", 0.3482, 0.9691, 0.2574], ["H", "2i", 0.4089, 0.6189, 0.6757], ["H", "2i", 0.4194, 0.5276, 0.8198], ["H", "2i", 0.4605, 0.0788, 0.1138], ["O", "2i", 0.3383, 0.3579, 0.5476], ["O", "2i", 0.364, 0.2373, 0.986], ["O", "2i", 0.4622, 0.149, 0.6359], ["N", "2i", 0.0068, 0.6627, 0.0953], ["N", "2i", 0.0172, 0.5284, 0.3385], ["N", "2i", 0.0262, 0.7267, 0.0193], ["N", "2i", 0.1224, 0.8505, 0.8719]], "relaxed_in": "r²SCAN+rVV10", "starting_structure": "a measured one from the Crystallography Open Database"}, "values": {"filled_shells": {"C 2p": {"electrons_per_atom": 2.7, "centre_eV": -4.97, "lower_mark_eV": -9.4, "upper_mark_eV": -1.4}, "H 1s": {"electrons_per_atom": 0.7, "centre_eV": -5.75, "lower_mark_eV": -9.9, "upper_mark_eV": -2.4}, "O 2p": {"electrons_per_atom": 4.6, "centre_eV": -3.41, "lower_mark_eV": -7.4, "upper_mark_eV": -0.7}, "N 2p": {"electrons_per_atom": 3.4, "centre_eV": -4.33, "lower_mark_eV": -9.6, "upper_mark_eV": -0.7}}, "shares_within_0.3_eV_of_the_valence_band_top_percent": {"C 2p": 46, "N 2p": 40, "O 2p": 12, "the rest": 1}, "shares_within_0.3_eV_of_the_conduction_band_bottom_percent": {"C 2p": 70, "N 2p": 18, "O 2p": 8, "the rest": 3}, "shares_of_the_highest_filled_state_percent": {"C 2p": 52, "N 2p": 39, "O 2p": 8, "the rest": 1}, "shares_of_the_lowest_empty_state_percent": {"C 2p": 64, "N 2p": 21, "O 2p": 11, "the rest": 4}}, "ground_state": {"method": "r²SCAN+rVV10", "program": "our DFT code", "energy_above_hull_meV_per_atom": 223, "magnetic_order": "none"}, "run_times": {"this_property": ["Our DFT code, r²SCAN+rVV10 single point with density of states (74 atoms, 60 k-points, 320-point k-mesh for the density of states): 5.5 min on 16 vCPUs (Intel Xeon)."]}}